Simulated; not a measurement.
{"formula": "Ta2NbV", "space_group": "P4/mmm", "property": "magnetic ground state among collinear orders", "method": {"name": "r²SCAN", "program": "dft", "known_error": "On metals of V to Ni other than oxides and halides in our tests, it told rightly whether a magnet has a net moment or is an antiferromagnet in 82 of 96, made strong magnets' net moments 14% too large on average, and gave moments to 13 of 22 that have no magnetic order. Its competing phases and elements may have used any of our builds. Put on one zero, their energies agreed within 0.13 meV per atom in nine of ten, but about one magnetic run in fifty ended in another state."}, "notes": ["The moments are spins alone, and a site's is that within a sphere whose radius is about 0.4 of its atom's shortest bond.", "The values with spin–orbit coupling rest on a further run, with no atom moved and the spins started along c. All the others leave it out.", "Plain r²SCAN's moments in the antiferromagnetic metals that we tested were about right where the measured ones are large, but 1 to 2 μB too high where those are about 2 μB or less. Plain r²SCAN also gives moments, small or large, to many metals that have no magnetic order."], "caution": "Some of these results are doubtful; see the notes after them.", "values": {"magnetic_order": "antiferromagnetic", "kind_of_order_is_decided_in_this_method": true, "net_moment_μB_per_formula_unit": 0.0, "site_moments_μB": {"V": [1.46, -1.46]}, "with_spin_orbit": {"sizes_of_spin_moments_μB": {"V": 1.48}}, "without_it_on_the_same_k_points": {"sizes_of_spin_moments_μB": {"V": 1.45}}, "list_of_orders": [{"order": "the ground state's order (spins opposed in all of the V–V pairs at 3.24 Å and 1/3 at 6.48 Å)", "energy_meV_per_magnetic_atom": -55}, {"order": "spins opposed in all of the V–V pairs at 3.24 Å and none at 6.48 Å", "energy_meV_per_magnetic_atom": -30}, {"order": "spins opposed in half of the V–V pairs at 3.24 Å and 2/3 at 6.48 Å", "energy_meV_per_magnetic_atom": -20}, {"order": "spins opposed in half of the V–V pairs at 3.24 Å and 1/3 at 6.48 Å", "energy_meV_per_magnetic_atom": -9.0}, {"order": "parallel spins (1.1 μB on V)", "energy_meV_per_magnetic_atom": 0}]}, "structure": {"cell": {"a": 3.268, "c": 6.411}, "sites": [["Ta", "2g", 0, 0, 0.2595], ["Nb", "1c", 0.5, 0.5, 0], ["V", "1d", 0.5, 0.5, 0.5]], "relaxed_in": "r²SCAN", "starting_structure": "a calculated one from the Alexandria database"}, "ground_state": {"method": "r²SCAN", "program": "dft", "energy_above_hull_meV_per_atom": 63}, "notes_on_the_results": {"notes": ["By their coarse meshes of k-points, the list's energies can be several meV off.", "Spins are opposed in all of the V–V pairs at 3.27 Å and in none at 4.62 Å. The spins form alternating (111) layers, 2.2 Å apart.", "This is the lowest state found from eight collinear starts. The list's distances and energies, per V, are from rougher runs with fewer k-points, on the structure relaxed from parallel spins. With the two compared states relaxed and with the full k-points, this state lies 55 meV per V below parallel spins. The list leaves out further states, from +9.8 up."]}}